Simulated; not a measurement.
{"formula": "NiRhCuAl", "space_group": "F-43m", "property": "plasma frequency and Fermi velocity", "method": {"name": "r²SCAN", "program": "The DFT code and BoltzTraP2 26.3.1", "known_error": "In our tests on 28 metals, its plasma frequencies missed the measured ones by 13% in the median and were mostly too high, most of all in the magnets Fe and FeSn, at 1.7 and 2.6 times the measured."}, "notes": ["BoltzTraP2 interpolated the bands from 145 irreducible k-points. The sums over the Fermi surface are at 300 K, without spin–orbit coupling. The plasma frequency is Drude's, unscreened. All electrons are taken to have one mean free path λ, which isn't calculated. Correlations that make electrons heavier are left out."], "structure": {"cell": {"a": 5.796}, "sites": [["Ni", "4a", 0, 0, 0], ["Rh", "4b", 0.5, 0.5, 0.5], ["Cu", "4c", 0.25, 0.25, 0.25], ["Al", "4d", 0.75, 0.75, 0.75]], "relaxed_in": "r²SCAN", "starting_structure": "a calculated one from the Alexandria database"}, "values": {"plasma_frequency_eV": 4.95, "rms_fermi_velocity_1e5_m_per_s": 5.82, "resistivity_times_mean_free_path_1e-16_ohm_m2": 13.8}, "ground_state": {"method": "r²SCAN", "program": "dft", "energy_above_hull_meV_per_atom": 97, "magnetic_order": "none"}, "notes_on_the_results": {"notes": ["On their own k-mesh, these sums have 0.34 states per eV and atom at the Fermi level."]}, "run_times": {"this_property": ["r²SCAN single point with band energies, 3 runs (4 atoms, 1,024 k-points): from 7 s (bands at 56 k-points) to 16 s (bands at 320 k-points) on 4 vCPUs (AMD EPYC), summing to 33 s.", "BoltzTraP2, band interpolation and Boltzmann transport, 2 runs (4 atoms, 4 bands): 11 s (56 irreducible k-points) and 11 s (145 irreducible k-points) on 4 vCPUs (Intel Xeon).", "Together these used 3.7 vCPU-minutes."]}}